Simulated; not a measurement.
{"formula": "Ba2Ir3O8", "space_group": "C2/m", "property": "magnetic ground state among collinear orders", "method": {"name": "r²SCAN", "program": "The DFT code, and the DFT code for spin–orbit coupling, in r²SCAN's locally collinear form", "known_error": "On insulators without a U in our tests, it told rightly whether a magnet has a net moment or is an antiferromagnet in 124 of 135, missed measured ordered moments by 0.4 μB on average, and gave an order to 9 of 22 that really have none. Its competing phases and elements may have used one too. Put on one zero, their energies agreed within 0.13 meV per atom in nine of ten, but about one magnetic run in fifty ended in another state."}, "notes": ["The moments are spins alone, and a site's is that within a sphere whose radius is about 0.4 of its atom's shortest bond.", "A label such as Ir1 counts that element's sites, in the structure's order.", "The values with spin–orbit coupling rest on a further run, with no atom moved and the spins started along c. All the others leave it out.", "The ground state's two gaps alone don't show whether spin–orbit coupling has inverted the bands."], "caution": "Some of these results are doubtful; see the notes after them.", "values": {"magnetic_order": "antiferromagnetic", "kind_of_order_is_decided_in_this_method": true, "net_moment_μB_per_formula_unit": 0.0, "site_moments_μB": {"Ir1": [0.28, -0.28], "Ir2": [0.29, -0.29], "O2": [0.14, -0.14], "O3": [0.12, -0.12, 0.06, -0.06]}, "with_spin_orbit": {"sizes_of_spin_moments_μB": {"Ir": 0.22}}, "without_it_on_the_same_k_points": {"sizes_of_spin_moments_μB": {"Ir": 0.29}}, "list_of_orders": [{"order": "spins opposed in none of the Ir2–Ir2 pairs at 3.17 Å, all of the Ir1–Ir2 pairs at 3.18 Å, none of the Ir1–Ir1 pairs at 5.46 Å, all of the Ir1–Ir2 pairs at 5.87 Å and none of the Ir1–Ir1 pairs at 6.79 Å", "energy_meV_per_magnetic_atom": 0}, {"order": "spins opposed in none of the Ir2–Ir2 pairs at 3.17 Å, all of the Ir1–Ir2 pairs at 3.18 Å, none of the Ir1–Ir1 pairs at 5.46 Å, none of the Ir1–Ir2 pairs at 5.87 Å and all of the Ir1–Ir1 pairs at 6.79 Å", "energy_meV_per_magnetic_atom": 0.4}, {"order": "spins opposed in all of the Ir1–Ir1 pairs at 5.46 Å and none at 6.79 Å (0.3 μB on only 1/3 of the Ir)", "energy_meV_per_magnetic_atom": 5.8}, {"order": "spins opposed in all of the Ir2–Ir2 pairs at 3.17 Å, all of the Ir1–Ir2 pairs at 3.18 Å, none of the Ir1–Ir1 pairs at 5.46 Å, half of the Ir1–Ir2 pairs at 5.87 Å and half of the Ir1–Ir1 pairs at 6.79 Å (0.2 μB on only 1/3 of the Ir)", "energy_meV_per_magnetic_atom": 14.2}]}, "structure": {"cell": {"a": 11.945, "b": 6.435, "c": 5.459, "beta": 110.43}, "sites": [["Ba", "4i", 0.2837, 0, 0.8267], ["Ir", "2a", 0, 0, 0], ["Ir", "4h", 0, 0.2538, 0.5], ["O", "4i", 0.0864, 0, 0.4049], ["O", "4i", 0.4036, 0, 0.5237], ["O", "8j", 0.0894, 0.2153, 0.8799]], "relaxed_in": "r²SCAN", "starting_structure": "a calculated one from the Alexandria database"}, "ground_state": {"method": "r²SCAN", "program": "The DFT code, and the DFT code for spin–orbit coupling, in r²SCAN's locally collinear form", "energy_above_hull_meV_per_atom": 42}, "notes_on_the_results": {"notes": ["By their coarse meshes of k-points, the list's energies can be several meV off.", "Spins are opposed in all of the Ir2–Ir2 pairs at 3.17 Å and in half of the Ir1–Ir2 pairs at 3.18 Å.", "This is the lowest state found from 13 collinear starts. The list's distances and energies, per Ir, are from rougher runs with fewer k-points, on the structure relaxed from parallel spins. The order that ends lowest has all of Ir2–Ir2 at 3.17 Å, half of Ir1–Ir2 at 3.18 Å, all of Ir1–Ir1 at 5.46 Å, half of Ir1–Ir2 at 5.87 Å and all of Ir1–Ir1 at 6.79 Å opposed. With the two compared states relaxed and with the full k-points, this state lies 4.9 meV per Ir below the state that parallel spins led to. The order that is lowest in the list ends 4.9 meV per Ir above this one. Some spins of a parallel start turned over by themselves, so there is no relaxed parallel state to compare with. The list leaves out further states, from +8.4 up.", "In its magnetic order, a distortion strains the crystal by up to 1.8% and shifts atoms by up to 0.08 Å, which is averaged out in the structure that is given. Before that averaging, Ir2 has 6 O at 1.96 to 2.10 Å.", "The two runs' gaps are 0.18 eV with the coupling and 0.28 eV without it. The gap with the coupling is given as it stands, so its difference from the ground state's own gap includes the change of PAW data. The spins' common axis was held where it started, and another may be lower in energy.", "With spin–orbit coupling, Ir's spin density can point many ways within each atom, and r²SCAN has no unique form for that. The run with it takes the locally collinear form, which follows the spin's direction at each point. The gap and Ir's spin can depend strongly on that choice, and on the code. The projected form, which is the DFT code's default and takes only the spin along one axis, tends to give narrower gaps, and the multicollinear form wider ones. None is known to be the most accurate.", "The integral of the spin density's size, whatever its direction, is 1.88 μB per formula unit with the coupling and 2.12 without it.", "In r²SCAN, a gap as narrow as this crystal's is often half the real one, or less."]}}